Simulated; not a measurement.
{"material": "amorphous Fe₆₃Zr₂₀P₁₇", "nominal_atomic_percent": {"Fe": 63.0, "P": 17.0, "Zr": 20.0}, "how_its_cells_were_made": "The learned potential PET-OMat-S 1.0 cooled 4 melts of about 100 atoms (starting temperature 1700 to 2100 K) at 19 to 24 K/ps, with its pressure corrected to DFT's, to 45% of their starting temperature, and then to 300 K in a few ps. VASP, in r²SCAN at one k-point, with collinear spin from a ferromagnetic start, then relaxed each glass's atoms and volume at 0 K. So fast a quench leaves more disorder than a real glass has, and the composition may really crystallise or unmix.", "cell": "Number 2 of 4. One cell's values scatter about the glass's.", "atoms_in_the_cell": {"Fe": 64, "P": 18, "Zr": 20}, "structure": {"method": "A learned potential's quench, relaxed in r²SCAN by VASP.", "cubic_cell_side_angstrom": 11.23, "positions_angstrom": {"Fe": [[8.91, 3.81, 1.57], [11.18, 1.51, 8.91], [2.8, 9.3, 9.23], [1.14, 10.87, 10.18], [5.31, 4.5, 10.92], [3.39, 7.16, 5.09], [4.45, 6.85, 10.26], [5.12, 2.86, 3.85], [7.29, 2.26, 6.48], [2.84, 2.56, 3.1], [9.39, 5.32, 9.48], [3.45, 0.37, 10.32], [2.35, 0.69, 8.13], [2.13, 10.89, 5.82], [11.15, 5.77, 7.73], [8.67, 5.67, 7.18], [0.61, 8.34, 8.74], [7.19, 10.88, 11.07], [8.13, 6.44, 4.93], [0.81, 7.31, 4.33], [5.35, 9.03, 10.56], [5.24, 10.86, 8.97], [1.6, 5.81, 5.99], [1.72, 2.15, 10.32], [5.06, 3.39, 6.58], [4.06, 2.63, 9.25], [9.56, 3.07, 10.07], [4.61, 5.06, 8.69], [10.84, 3.21, 3.04], [7.66, 8.54, 0.14], [1.07, 6.7, 1.22], [0.3, 6.28, 10.07], [7.31, 7.93, 2.88], [6.1, 9.66, 1.68], [3.76, 6.44, 1.28], [0.74, 3.4, 5.15], [0.43, 8.7, 2.44], [7.26, 9.26, 9.13], [6.52, 10.18, 3.94], [6.89, 6.68, 9.52], [11.03, 4.44, 0.52], [4.32, 9.46, 5.29], [6.12, 6.92, 0.99], [5.82, 1.63, 10.52], [4.01, 2.28, 0.85], [10.5, 5.35, 5.25], [9.76, 7.66, 3.56], [6.43, 3.91, 1.85], [1.99, 8.54, 6.64], [4.63, 0.9, 6.26], [3.38, 4.16, 4.96], [9.38, 7.63, 9.1], [2.39, 9.41, 3.96], [6.35, 5.64, 6.62], [6.15, 7.96, 5.22], [7.65, 7.81, 7.14], [2.21, 0.66, 1.2], [4.75, 8.34, 3.13], [10.22, 5.45, 2.91], [0.47, 8.56, 11.09], [2.7, 1.95, 5.4], [2.42, 6.52, 8.26], [0.16, 10.56, 7.77], [7.72, 5.08, 11.2]], "P": [[4.87, 0.07, 0.79], [0.25, 4.0, 9.38], [8.26, 8.97, 4.8], [9.37, 1.45, 3.13], [2.59, 7.5, 2.86], [9.09, 9.87, 7.81], [1.27, 2.78, 1.42], [2.28, 7.31, 10.45], [7.68, 2.66, 11.18], [7.84, 5.69, 2.57], [0.58, 1.41, 6.53], [0.37, 10.49, 1.13], [3.77, 10.22, 7.31], [4.19, 4.29, 1.96], [5.83, 1.62, 8.1], [3.92, 5.55, 6.63], [0.23, 9.63, 4.7], [6.45, 1.11, 4.71]], "Zr": [[8.26, 0.95, 8.89], [6.95, 1.28, 2.11], [9.92, 3.26, 7.19], [7.04, 3.86, 8.77], [2.14, 3.54, 7.6], [3.01, 9.25, 0.93], [6.68, 10.42, 6.65], [10.29, 1.46, 0.62], [1.74, 4.99, 3.11], [8.16, 3.6, 4.35], [9.56, 6.95, 0.77], [9.06, 10.08, 2.31], [2.56, 4.63, 10.84], [9.81, 10.02, 10.34], [4.1, 0.2, 3.39], [0.72, 0.69, 3.5], [5.44, 5.7, 3.83], [9.42, 0.17, 5.5], [10.29, 7.98, 6.36], [4.89, 7.88, 7.76]]}}, "density": {"method": "The volume that VASP's r²SCAN gave after the learned potential's quench.", "known_error": "Against 31 measured amorphous metals it was 3% high on average, and its root-mean-square error in a change was 9%.", "g_per_cm3": 6.98}}